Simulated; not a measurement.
{"formula": "SrPd2As2", "space_group": "I4/mmm", "property": "relaxed structure and formation energy", "method": {"name": "r²SCAN", "program": "dft", "known_error": "On compounds other than oxides and halides in our tests, it missed measured formation enthalpies by 0.06 eV per atom and volumes by 1.6% on average. Its competing phases and elements may have used any of our builds. Put on one zero, their energies agreed within 0.13 meV per atom in nine of ten, but about one magnetic run in fifty ended in another state."}, "notes": ["A learned potential took the relaxation's first steps, and DFT finished it. No distortion of lower symmetry was looked for, except any that an order of spins or orbitals brings, so the crystal may be unstable against one.", "The hull is built from a list of measured and predicted phases of these elements, in the same method. Most of those were relaxed by a learned potential and then loosely by DFT, which in a few left the potential's cell as it was.", "In our tests the cohesive energies of 22 transition metals missed by 0.4 eV per atom on average, and a compound carries its elements' errors in proportion.", "The states at the Fermi level are averaged over about 0.1 eV.", "A crystal with this formula and space group has been made, but this one began from another, predicted structure, and needn't have the same arrangement of atoms.", "The formation energy is relative to fcc Sr (ferromagnetic in r²SCAN, unlike the real metal; the moments lower that metal by about 8 meV per Sr atom), fcc Pd (ferromagnetic in r²SCAN, unlike the real metal; the moments lower that metal by about 10 meV per Pd atom) and black As (not its usual form)."], "structure": {"cell": {"a": 4.72, "c": 9.391}, "sites": [["Sr", "2a", 0, 0, 0], ["Pd", "4e", 0, 0, 0.349], ["As", "4d", 0, 0.5, 0.25]], "relaxed_in": "r²SCAN", "before_relaxation": {"source": "a calculated one from the Alexandria database", "space_group": "I4/mmm", "cell": {"a": 4.73, "c": 9.555}, "sites": [["Sr", "2a", 0, 0, 0], ["Pd", "4e", 0, 0, 0.3515], ["As", "4d", 0, 0.5, 0.25]]}}, "values": {"formation_energy_eV_per_atom": -0.734, "energy_above_hull_meV_per_atom": 106, "cohesive_energy_eV_per_atom": 3.88, "band_gap_eV": 0.0, "states_at_fermi_level_per_eV_per_atom": 0.29, "unenhanced_sommerfeld_coefficient_mJ_per_K2_per_mol_of_atoms": 0.69, "density_g_per_cm3": 7.15, "volume_Å3_per_atom": 20.92, "magnetic_order": "none", "dimensions_of_bonding": 3, "is_polar": false, "nearest_neighbours_Å": {"Pd–As": 2.54, "Sr–Pd": 3.28}, "neighbours": {"Sr": "10 Pd (2 at 3.28 and 8 at 3.63 Å) and 8 As at 3.33 Å [distorted SrAs₈ cube]", "Pd": "4 As at 2.54 Å, 1 Pd at 2.84 Å and 5 Sr (1 at 3.28 and 4 at 3.63 Å)", "As": "4 Pd at 2.54 Å and 4 Sr at 3.33 Å"}, "lowest_mixture_of_other_formulas": [{"formula": "Sr2Pd3As3", "space_group": "Immm", "share_of_atoms": 0.582, "formation_energy_eV_per_atom": -0.951, "structure_is_by_analogy": true}, {"formula": "SrPd3As2", "space_group": "C2/m", "share_of_atoms": 0.218, "formation_energy_eV_per_atom": -0.784, "structure_is_from": "Alexandria"}, {"formula": "SrPd4As6", "space_group": "C2/c", "share_of_atoms": 0.2, "formation_energy_eV_per_atom": -0.581, "structure_is_by_analogy": true}], "energy_above_that_mixture_meV_per_atom": 106}, "measured": ["Measured: Sommerfeld coefficient 1.29 mJ/(K² mol of atoms) (at low temperatures, from the normal-state heat capacity, on a single crystal).", "Measured: band gap 0 eV (a metal, no gap).", "Measured: band gap 0 eV (ThCr2Si2 type, collapsed tetragonal, a metal, no gap)."], "notes_on_the_results": {"notes": ["Through its 8 As, Sr shares faces with 2 Pd, edges with 12 Sr and 8 Pd, and corners with 8 Pd. Through its 4 As, Pd shares a face with 1 Sr, edges with 4 Sr and 4 Pd, and corners with 4 Sr and 4 Pd (Pd–As–Pd 137°).", "Another structure of this formula, one from the Materials Project in space group I4/mmm too but with its atoms arranged differently, lies 106 meV per atom below the crystal. That structure has a formation energy of −0.839 eV per atom and 19.8 Å³ per atom, and is listed with 5 atoms in its primitive cell. On its own mesh of k-points, that structure's gap is zero in r²SCAN.", "No lower state came from starting with parallel spins.", "Its electrons could fill whole bands, but these overlap the next by at least 1.70 eV."]}, "run_times": {"relaxation_and_ground_state": ["The learned potential PET-MAD, first guess at the structure, which DFT may not use (5 atoms): 14 s on 4 vCPUs (AMD EPYC).", "r²SCAN single point, 5 runs (5 atoms): from 6 s (400 k-points, light settings) to 11 s (864 k-points) on 4 vCPUs (AMD EPYC), summing to 40 s.", "r²SCAN relaxation, 2 runs (5 atoms, 4 steps): 12 s (400 k-points) and 16 s (864 k-points) on 4 vCPUs (AMD EPYC).", "r²SCAN single point with band energies (5 atoms, 432 k-points, bands at 199 k-points): 14 s on 4 vCPUs (AMD EPYC).", "Together these used 6.4 vCPU-minutes."]}}